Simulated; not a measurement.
{"formula": "NbOBr2Cl", "space_group": "C2", "property": "Bader charges", "method": {"name": "r²SCAN+rVV10, with Bader's analysis of the density", "program": "our DFT code", "known_error": "In our tests on over 100 crystals, our DFT code's and VASP's mean charges of an element differed by 0.01 e in the median, and by about 0.3 e at most, in perchlorates, where our DFT code's match a calculation with all the electrons."}, "notes": ["Sites are numbered by element in the order of the structure's list, and are given only where an element's atoms differ by 0.05 e or more.", "A Bader charge is not an oxidation state: in a salt it's usually smaller, and in an alloy it also counts how the atoms share the space.", "Our own script averages the atoms' charges, and gives any maximum of the density on a bond between two like atoms of a non-metal or metalloid to those atoms.", "The remaining notes are on the crystal's structure and ground state.", "The gap of a halide in r²SCAN+rVV10 is typically 25 to 35% too narrow, by our tests."], "values": {"mean_charges_e": {"Nb": 2.48, "O": -1.07, "Br": -0.46, "Cl": -0.49}, "charges_of_unlike_sites_e": {"Br1": -0.51, "Br2": -0.4}, "mean_basin_volumes_Å3": {"Nb": 11.0, "O": 14.8, "Br": 34.1, "Cl": 30.6}}, "structure": {"cell": {"a": 12.923, "b": 3.888, "c": 11.196, "beta": 117.55}, "sites": [["Nb", "4c", 0.1232, 0, 0.1997], ["O", "4c", 0.1126, 0.5435, 0.1837], ["Br", "4c", 0.1095, 0.0598, 0.9517], ["Br", "4c", 0.0993, 0.0513, 0.4024], ["Cl", "4c", 0.1787, 0.5524, 0.7145]], "relaxed_in": "r²SCAN+rVV10", "starting_structure": "a calculated one from the Open Quantum Materials Database"}, "ground_state": {"method": "r²SCAN+rVV10", "program": "our DFT code", "energy_above_hull_meV_per_atom": 1, "magnetic_order": "none"}, "run_times": {"this_property": ["Our DFT code, r²SCAN+rVV10 single point with Bader charges (10 atoms, 160 k-points): 19 s on 16 vCPUs (Intel Xeon)."]}}